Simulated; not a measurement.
{"formula": "BaMg12", "space_group": "I4/mmm", "property": "orbital make-up of the electronic states", "method": {"name": "r²SCAN, with Löwdin's projections of the states", "program": "our DFT code", "known_error": "In our tests on 61 crystals, our DFT code and VASP agreed within 0.05 eV on a centre and 1 point on a share nine times in ten, but another choice of orbitals often changes a share by 10 to 60% of itself, and typically moves a centre by 0.1 eV, or by 0.3 for an early metal's d and 0.7 for a metal's p."}, "notes": ["Our DFT code projects the states on free atoms' orbitals, made orthogonal by Löwdin's method, and our own script averages over energy, so counts and shares are approximate.", "A shell's centre is the mean energy of the middle 80% of its filled states, over all its element's atoms, and its marks are the means around their 10% and 90% points. Its count includes its share of the bonds, so a formally empty shell has one too.", "Energies are from the Fermi level, and states are counted down to −17 eV. A shell may have gaps between its marks, so its centre is a mean and needn't be a level. Weight in a distant band can pull a mark far out, and the centre too.", "Densities of states are of both spins, and are converged to about 5%, except beside narrow peaks and in dips. Those at the Fermi level are averaged over about 0.1 eV, so beside a steep edge they take in its tail.", "The empty d shell of Ba is projected on for the shares, and not for the counts.", "The d shell of Ba is wide enough to take in part of the neighbours' states, so its weight at the Fermi level can be too high.", "These states are calculated without spin–orbit coupling, which would split Ba 5p."], "caution": "Some of these results are doubtful; see the notes after them.", "values": {"filled_shells": {"Ba 5p": {"electrons_per_atom": 6.0, "centre_eV": -13.68, "lower_mark_eV": -13.7, "upper_mark_eV": -13.6}}, "states_at_the_fermi_level_per_eV_per_atom": 0.38, "mean_states_per_eV_per_atom_in_ranges_from_the_fermi_level": {"−1.5 to 0 eV": 0.47, "−0.3 to 0 eV": 0.44, "0 to 0.3 eV": 0.43, "0 to 1.5 eV": 0.41}, "shares_at_the_fermi_level_percent": {"Ba 5d": 22, "the rest": 78}, "states_at_the_fermi_level_per_eV_per_atom_of_its_element": {"Ba 5d": 1.1}}, "structure": {"cell": {"a": 10.571, "c": 5.941}, "sites": [["Ba", "2a", 0, 0, 0], ["Mg", "8f", 0.25, 0.25, 0.25], ["Mg", "8i", 0.3567, 0, 0], ["Mg", "8j", 0.2773, 0.5, 0]], "relaxed_in": "r²SCAN", "starting_structure": "a calculated one from the Open Quantum Materials Database"}, "ground_state": {"method": "r²SCAN", "program": "our DFT code", "energy_above_hull_meV_per_atom": 10, "magnetic_order": "none"}, "notes_on_the_results": {"notes": ["Within 1.5 eV of the Fermi level the density of states, per eV and atom and averaged over about 0.1 eV, is highest (0.56) at −0.60 eV. Within 1.5 eV of the Fermi level it is lowest (0.29) at +0.55 eV.", "The rest of the states lies in shells that aren't named, such as most elements' outer s, or in no orbital, as between the atoms. At the Fermi level it is so large that the named shells are a poor description. Most metals' empty p shells aren't projected on, so their neighbours' counts and shares take in part of that weight."]}, "run_times": {"this_property": ["Our DFT code, r²SCAN single point with density of states, 2 runs (13 atoms, 7×7×7 k-mesh, 13×13×13 k-mesh for the density of states): 31 to 37 s each on 16 vCPUs (AMD EPYC).", "Of these, the runs added for the analysis of the shells (methods run: r²SCAN) used 9.9 vCPU-minutes.", "Of these, the runs added for the analysis of the Fermi level (methods run: r²SCAN) used 8.3 vCPU-minutes.", "A calculation may also rest on runs that weren't added for it."]}}